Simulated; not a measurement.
{"formula": "Li3Sr2IrO6", "space_group": "P-1", "property": "magnetic ground state among collinear orders", "method": {"name": "r²SCAN", "program": "dft", "known_error": "On insulators without a U in our tests, it told rightly whether a magnet has a net moment or is an antiferromagnet in 124 of 135, missed measured ordered moments by 0.4 μB on average, and gave an order to 9 of 22 that really have none. Its competing phases and elements may have used any of our builds. Put on one zero, their energies agreed within 0.13 meV per atom in nine of ten, but about one magnetic run in fifty ended in another state."}, "notes": ["The moments are spins alone, and a site's is that within a sphere whose radius is about 0.4 of its atom's shortest bond. That holds only a third to three quarters of a 4d or 5d ion's spin.", "A label such as O3 counts that element's sites, in the structure's order.", "The values with spin–orbit coupling rest on a further run, with no atom moved and the spins started along c. All the others leave it out.", "With spin–orbit coupling a gap in r²SCAN is usually too narrow, so it needn't be nearer the real one than the gap without.", "The magnetic orders were compared without spin–orbit coupling, which is strong on Ir, and can change which is lowest."], "caution": "Some of these results are doubtful; see the notes after them.", "values": {"magnetic_order": "antiferromagnetic", "kind_of_order_is_decided_in_this_method": false, "net_moment_μB_per_formula_unit": 0.0, "site_moments_μB": {"Ir": [0.86, -0.86], "O3": [0.06, -0.06], "O2": [0.21, -0.21], "O1": [0.05, -0.05]}, "with_spin_orbit": {"sizes_of_spin_moments_μB": {"Ir": 0.8, "O": {"from": 0.05, "to": 0.2}}}, "without_it_on_the_same_k_points": {"sizes_of_spin_moments_μB": {"Ir": 0.86, "O": {"from": 0.05, "to": 0.21}}}, "list_of_orders_from_another_structure_or_filling": [{"order": "spins opposed in all of the Ir–Ir pairs at 5.19 Å, all at 5.64 Å and half at 6.10 Å", "energy_meV_per_magnetic_atom": -0.1}, {"order": "parallel spins", "energy_meV_per_magnetic_atom": 0}, {"order": "the ground state's order (spins opposed in none of the Ir–Ir pairs at 5.19 Å, all at 5.64 Å and half at 6.10 Å)", "energy_meV_per_magnetic_atom": 0.2}, {"order": "spins opposed in all of the Ir–Ir pairs at 5.19 Å, none at 5.64 Å and none at 6.10 Å", "energy_meV_per_magnetic_atom": 0.5}]}, "structure": {"cell": {"a": 5.202, "b": 5.629, "c": 6.076, "alpha": 62.53, "beta": 79.98, "gamma": 71.63}, "sites": [["Li", "1a", 0, 0, 0], ["Li", "2i", 0.0041, 0.6075, 0.7888], ["Sr", "2i", 0.4709, 0.8447, 0.3409], ["Ir", "1e", 0.5, 0.5, 0], ["O", "2i", 0.2436, 0.8421, 0.748], ["O", "2i", 0.2659, 0.5444, 0.2713], ["O", "2i", 0.2672, 0.278, 0.9853]], "relaxed_in": "r²SCAN", "starting_structure": "a guess, made by putting other elements into a structure that a learned potential had relaxed, and scaling its cell"}, "ground_state": {"method": "r²SCAN", "program": "dft", "energy_above_hull_meV_per_atom": 106}, "notes_on_the_results": {"notes": ["By their coarse meshes of k-points, the list's energies can be several meV off.", "The runs in the list of orders had another structure, spin state or filling of the orbitals than the ground state, so their energies don't measure the coupling of its spins.", "The crystal's relaxation began in space group C2/m with 12 atoms in the primitive cell, and didn't keep that symmetry.", "The magnetic order is undecided, since the lowest states are too close to rank with confidence. One of them has a net moment of 2.0 μB per formula unit, and the values are for another. Spins are parallel out to 5.20 Å, and opposed in all of the Ir–Ir pairs at 5.63 Å and in half at 6.08 Å. The spins form alternating (011) layers, 4.8 Å apart.", "This is the lowest state found from 11 collinear starts. The list's distances and energies, per Ir, are from rougher runs with fewer k-points, on the structure to which parallel spins first relaxed. With the two compared states relaxed and with the full k-points, this state lies 0.9 meV per Ir below parallel spins. The order that is lowest in the list has no final run to set against this one, so the pattern of the opposed spins is in doubt. The gap depends on the order: in r²SCAN and on the same k-points, another state, with a net moment of 2.0 μB per formula unit, has a gap that is 0.07 eV narrower. The list leaves out further states, from +1.5 up. In the list, the state at 0 is a metal.", "Parallel spins gain 91 meV per Ir by a distortion that changes the crystal's symmetry, to which an opposed order led, and the comparison allows for that.", "Without a U, the gap in r²SCAN of a compound with moments on an open d shell can be several times too narrow.", "By the formula's charges, its Ir has four 5d electrons, and in an octahedron spin–orbit coupling usually leaves such an ion with no moment (J = 0). So the real crystal may well have no moments on Ir, and no order of them. In our tests K₂OsBr₆ and Ba₂YIrO₆ kept their moments even with the coupling, though both are really non-magnetic (Warzanowski et al., doi:10.1103/PhysRevB.108.125120, 2023; and Hammerath et al., arXiv:1707.06027, 2017)."]}}